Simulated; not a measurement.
{"series": "Si in Ge", "what_changes": "the dopant's concentration, and with it the shape of its ordered array", "about": "These values are gathered from the members' own records, and the series may have further members that aren't given here. A pair of members is compared in the methods that have both. The methods disagree on it if two put it in opposite orders, each by more than any stated margin, and it's otherwise too close to tell if one is within that margin. Signs are counted likewise. A percentage is null where the mean size is within the margin. Agreement between methods doesn't show that they're right.", "quantities": [{"quantity": "free electrons for each dopant, with holes negative", "methods_and_checks": ["Plane-wave PAW calculations in VASP 6.6.1 (our patched build) of ordered supercells with the undoped lattice, on r²SCAN's structures (with rVV10 in a layered host), with no spin–orbit coupling. Our own script unfolds their bands onto the host's."], "members": [{"member": "0.463% of the Ge sites (2.0×10²⁰ cm⁻³)", "note": "In r²SCAN and TASK other states lie between the host's edges, so the cell's own gap is narrower. In r²SCAN and TASK the undoped host has a valley further into the gap than the edge that is followed.", "r²SCAN": 0.0, "TASK": 0.0, "LAK": 0.0}, {"member": "0.781% of the Ge sites (3.4×10²⁰ cm⁻³)", "note": "In r²SCAN and TASK other states lie between the host's edges, so the cell's own gap is narrower. In HSE06, r²SCAN and TASK the undoped host has a valley further into the gap than the edge that is followed.", "HSE06": 0.0, "r²SCAN": 0.0, "TASK": 0.0, "LAK": 0.0}, {"member": "1.56% of the Ge sites (6.8×10²⁰ cm⁻³)", "note": "In TASK other states lie between the host's edges, so the cell's own gap is narrower. In HSE06, r²SCAN and TASK the undoped host has a valley further into the gap than the edge that is followed.", "HSE06": 0.0, "r²SCAN": 0.0, "TASK": 0.0, "LAK": 0.0}, {"member": "1.85% of the Ge sites (8.1×10²⁰ cm⁻³)", "note": "In TASK other states lie between the host's edges, so the cell's own gap is narrower. In HSE06, r²SCAN and TASK the undoped host has a valley further into the gap than the edge that is followed.", "HSE06": 0.0, "r²SCAN": 0.0, "TASK": 0.0, "LAK": 0.0}, {"member": "3.12% of the Ge sites (1.4×10²¹ cm⁻³)", "note": "In HSE06, r²SCAN and TASK the undoped host has a valley further into the gap than the edge that is followed.", "HSE06": 0.0, "r²SCAN": 0.0, "TASK": 0.0, "LAK": 0.0}], "agreement": {"margin": 0.15, "all methods": {"on_each_member's_sign": {"agree": 0, "disagree": 0, "too_close_to_tell": 5}, "on_each_pair's_order": {"agree": 0, "disagree": 0, "too_close_to_tell": 10}}, "TASK against r²SCAN": {"on_each_member's_sign": {"agree": 0, "disagree": 0, "too_close_to_tell": 5}, "on_each_pair's_order": {"agree": 0, "disagree": 0, "too_close_to_tell": 10}, "mean_difference": 0.0, "mean_absolute_difference_as_percent_of_the_mean_size": null, "mean_absolute_difference_in_changes_between_members_as_percent_of_their_mean_size": null}, "LAK against r²SCAN": {"on_each_member's_sign": {"agree": 0, "disagree": 0, "too_close_to_tell": 5}, "on_each_pair's_order": {"agree": 0, "disagree": 0, "too_close_to_tell": 10}, "mean_difference": 0.0, "mean_absolute_difference_as_percent_of_the_mean_size": null, "mean_absolute_difference_in_changes_between_members_as_percent_of_their_mean_size": null}, "HSE06 against r²SCAN": {"on_each_member's_sign": {"agree": 0, "disagree": 0, "too_close_to_tell": 4}, "on_each_pair's_order": {"agree": 0, "disagree": 0, "too_close_to_tell": 6}, "mean_difference": 0.0, "mean_absolute_difference_as_percent_of_the_mean_size": null, "mean_absolute_difference_in_changes_between_members_as_percent_of_their_mean_size": null}}}, {"quantity": "the gap between the cell's own filled and empty bands, at the undoped lattice, in eV", "methods_and_checks": ["Plane-wave PAW calculations in VASP 6.6.1 (our patched build) of ordered supercells with the undoped lattice, on r²SCAN's structures (with rVV10 in a layered host), with no spin–orbit coupling. Our own script unfolds their bands onto the host's. It's over the k-points that were run, and counts the dopant's own bands. It's negative where they overlap, and isn't given where the carriers are clearly free or a band is partly filled."], "members": [{"member": "0.463% of the Ge sites (2.0×10²⁰ cm⁻³)", "note": "In r²SCAN and TASK other states lie between the host's edges, so the cell's own gap is narrower. In r²SCAN and TASK the undoped host has a valley further into the gap than the edge that is followed.", "r²SCAN": 0.396, "TASK": 0.72, "LAK": 0.755}, {"member": "0.781% of the Ge sites (3.4×10²⁰ cm⁻³)", "note": "In r²SCAN and TASK other states lie between the host's edges, so the cell's own gap is narrower. In HSE06, r²SCAN and TASK the undoped host has a valley further into the gap than the edge that is followed.", "HSE06": 0.709, "r²SCAN": 0.401, "TASK": 0.726, "LAK": 0.755}, {"member": "1.56% of the Ge sites (6.8×10²⁰ cm⁻³)", "note": "In TASK other states lie between the host's edges, so the cell's own gap is narrower. In HSE06, r²SCAN and TASK the undoped host has a valley further into the gap than the edge that is followed.", "HSE06": 0.717, "r²SCAN": 0.412, "TASK": 0.739, "LAK": 0.755}, {"member": "1.85% of the Ge sites (8.1×10²⁰ cm⁻³)", "note": "In TASK other states lie between the host's edges, so the cell's own gap is narrower. In HSE06, r²SCAN and TASK the undoped host has a valley further into the gap than the edge that is followed.", "HSE06": 0.75, "r²SCAN": 0.42, "TASK": 0.748, "LAK": 0.771}, {"member": "3.12% of the Ge sites (1.4×10²¹ cm⁻³)", "note": "In HSE06, r²SCAN and TASK the undoped host has a valley further into the gap than the edge that is followed.", "HSE06": 0.733, "r²SCAN": 0.446, "TASK": 0.775, "LAK": 0.756}], "agreement": {"margin": 0.01, "all methods": {"on_each_member's_sign": {"agree": 5, "disagree": 0}, "on_each_pair's_order": {"agree": 2, "disagree": 1, "too_close_to_tell": 7}}, "TASK against r²SCAN": {"on_each_member's_sign": {"agree": 5, "disagree": 0}, "on_each_pair's_order": {"agree": 8, "disagree": 0, "too_close_to_tell": 2}, "mean_difference": 0.327, "mean_absolute_difference_as_percent_of_the_mean_size": 78.7, "mean_absolute_difference_in_changes_between_members_as_percent_of_their_mean_size": 10.9}, "LAK against r²SCAN": {"on_each_member's_sign": {"agree": 5, "disagree": 0}, "on_each_pair's_order": {"agree": 2, "disagree": 1, "too_close_to_tell": 7}, "mean_difference": 0.343, "mean_absolute_difference_as_percent_of_the_mean_size": 82.7, "mean_absolute_difference_in_changes_between_members_as_percent_of_their_mean_size": 91.6}, "HSE06 against r²SCAN": {"on_each_member's_sign": {"agree": 4, "disagree": 0}, "on_each_pair's_order": {"agree": 3, "disagree": 1, "too_close_to_tell": 2}, "mean_difference": 0.307, "mean_absolute_difference_as_percent_of_the_mean_size": 73.3, "mean_absolute_difference_in_changes_between_members_as_percent_of_their_mean_size": 92.3}}}, {"quantity": "the change in the gap between the host's band edges, at the undoped lattice, in eV", "methods_and_checks": ["Plane-wave PAW calculations in VASP 6.6.1 (our patched build) of ordered supercells with the undoped lattice, on r²SCAN's structures (with rVV10 in a layered host), with no spin–orbit coupling. Our own script unfolds their bands onto the host's. None of these functionals has the carriers' dynamical screening, which narrows a real doped crystal's gap, and only the hybrid has part of their exchange. The gap's narrowing by carriers missed our check: for Si in β-Ga₂O₃ and Zn in GaAs, HSE06 gave only about 12% of that inferred from measurements, and the meta-GGAs about 5%. It missed our check on the differences between one host's dopants. The array's shape matters. For 147 dopants in two shapes of cell, scaled to one concentration, r²SCAN's change of gap differed by a median of 0.012 eV (28% of it), and for one in ten by over 0.04 eV, or more than its own size. The edges are the host's own, at Γ and at L, and each is the mean of any states that the dopant splits, at one k-point of the cell. Its own states, a split-off one or another valley may lie further into the gap."], "members": [{"member": "0.463% of the Ge sites (2.0×10²⁰ cm⁻³)", "note": "In r²SCAN and TASK other states lie between the host's edges, so the cell's own gap is narrower. In r²SCAN and TASK the undoped host has a valley further into the gap than the edge that is followed.", "r²SCAN": 0.004, "TASK": 0.004, "LAK": 0.004}, {"member": "0.781% of the Ge sites (3.4×10²⁰ cm⁻³)", "note": "In r²SCAN and TASK other states lie between the host's edges, so the cell's own gap is narrower. In HSE06, r²SCAN and TASK the undoped host has a valley further into the gap than the edge that is followed.", "HSE06": 0.006, "r²SCAN": 0.006, "TASK": 0.006, "LAK": 0.006}, {"member": "1.56% of the Ge sites (6.8×10²⁰ cm⁻³)", "note": "In TASK other states lie between the host's edges, so the cell's own gap is narrower. In HSE06, r²SCAN and TASK the undoped host has a valley further into the gap than the edge that is followed.", "HSE06": 0.013, "r²SCAN": 0.012, "TASK": 0.013, "LAK": 0.013}, {"member": "1.85% of the Ge sites (8.1×10²⁰ cm⁻³)", "note": "In TASK other states lie between the host's edges, so the cell's own gap is narrower. In HSE06, r²SCAN and TASK the undoped host has a valley further into the gap than the edge that is followed.", "HSE06": 0.016, "r²SCAN": 0.016, "TASK": 0.017, "LAK": 0.017}, {"member": "3.12% of the Ge sites (1.4×10²¹ cm⁻³)", "note": "In HSE06, r²SCAN and TASK the undoped host has a valley further into the gap than the edge that is followed.", "HSE06": 0.027, "r²SCAN": 0.026, "TASK": 0.028, "LAK": 0.028}], "agreement": {"margin": 0.01, "all methods": {"on_each_member's_sign": {"agree": 3, "disagree": 0, "too_close_to_tell": 2}, "on_each_pair's_order": {"agree": 4, "disagree": 0, "too_close_to_tell": 6}}, "TASK against r²SCAN": {"on_each_member's_sign": {"agree": 3, "disagree": 0, "too_close_to_tell": 2}, "on_each_pair's_order": {"agree": 4, "disagree": 0, "too_close_to_tell": 6}, "mean_difference": 0.0008, "mean_absolute_difference_as_percent_of_the_mean_size": 6.3, "mean_absolute_difference_in_changes_between_members_as_percent_of_their_mean_size": 9.3}, "LAK against r²SCAN": {"on_each_member's_sign": {"agree": 3, "disagree": 0, "too_close_to_tell": 2}, "on_each_pair's_order": {"agree": 4, "disagree": 0, "too_close_to_tell": 6}, "mean_difference": 0.0008, "mean_absolute_difference_as_percent_of_the_mean_size": 6.3, "mean_absolute_difference_in_changes_between_members_as_percent_of_their_mean_size": 9.3}, "HSE06 against r²SCAN": {"on_each_member's_sign": {"agree": 3, "disagree": 0, "too_close_to_tell": 1}, "on_each_pair's_order": {"agree": 2, "disagree": 0, "too_close_to_tell": 4}, "mean_difference": 0.0005, "mean_absolute_difference_as_percent_of_the_mean_size": 3.3, "mean_absolute_difference_in_changes_between_members_as_percent_of_their_mean_size": 6.3}}}, {"quantity": "the change in the gap once the lattice is free, in eV", "methods_and_checks": ["Plane-wave PAW calculations in VASP 6.6.1 (our patched build) of ordered supercells with the undoped lattice, on r²SCAN's structures (with rVV10 in a layered host), with no spin–orbit coupling. Our own script unfolds their bands onto the host's. None of these functionals has the carriers' dynamical screening, which narrows a real doped crystal's gap, and only the hybrid has part of their exchange. The gap's narrowing by carriers missed our check: for Si in β-Ga₂O₃ and Zn in GaAs, HSE06 gave only about 12% of that inferred from measurements, and the meta-GGAs about 5%. It missed our check on the differences between one host's dopants. The array's shape matters. For 147 dopants in two shapes of cell, scaled to one concentration, r²SCAN's change of gap differed by a median of 0.012 eV (28% of it), and for one in ten by over 0.04 eV, or more than its own size. The edges are the host's own, at Γ and at L, and each is the mean of any states that the dopant splits, at one k-point of the cell. Its own states, a split-off one or another valley may lie further into the gap. To that is added the undoped host's change of gap, in r²SCAN, under the strain that would free the doped cell."], "members": [{"member": "0.463% of the Ge sites (2.0×10²⁰ cm⁻³)", "note": "In r²SCAN and TASK other states lie between the host's edges, so the cell's own gap is narrower. In r²SCAN and TASK the undoped host has a valley further into the gap than the edge that is followed.", "r²SCAN": 0.006, "TASK": 0.006, "LAK": 0.006}, {"member": "0.781% of the Ge sites (3.4×10²⁰ cm⁻³)", "note": "In r²SCAN and TASK other states lie between the host's edges, so the cell's own gap is narrower. In HSE06, r²SCAN and TASK the undoped host has a valley further into the gap than the edge that is followed.", "HSE06": 0.01, "r²SCAN": 0.009, "TASK": 0.009, "LAK": 0.01}, {"member": "1.56% of the Ge sites (6.8×10²⁰ cm⁻³)", "note": "In TASK other states lie between the host's edges, so the cell's own gap is narrower. In HSE06, r²SCAN and TASK the undoped host has a valley further into the gap than the edge that is followed.", "HSE06": 0.02, "r²SCAN": 0.02, "TASK": 0.02, "LAK": 0.021}, {"member": "1.85% of the Ge sites (8.1×10²⁰ cm⁻³)", "note": "In TASK other states lie between the host's edges, so the cell's own gap is narrower. In HSE06, r²SCAN and TASK the undoped host has a valley further into the gap than the edge that is followed.", "HSE06": 0.025, "r²SCAN": 0.024, "TASK": 0.026, "LAK": 0.026}, {"member": "3.12% of the Ge sites (1.4×10²¹ cm⁻³)", "note": "In HSE06, r²SCAN and TASK the undoped host has a valley further into the gap than the edge that is followed.", "HSE06": 0.042, "r²SCAN": 0.041, "TASK": 0.043, "LAK": 0.043}], "agreement": {"margin": 0.01, "all methods": {"on_each_member's_sign": {"agree": 3, "disagree": 0, "too_close_to_tell": 2}, "on_each_pair's_order": {"agree": 7, "disagree": 0, "too_close_to_tell": 3}}, "TASK against r²SCAN": {"on_each_member's_sign": {"agree": 3, "disagree": 0, "too_close_to_tell": 2}, "on_each_pair's_order": {"agree": 8, "disagree": 0, "too_close_to_tell": 2}, "mean_difference": 0.0008, "mean_absolute_difference_as_percent_of_the_mean_size": 4.0, "mean_absolute_difference_in_changes_between_members_as_percent_of_their_mean_size": 7.1}, "LAK against r²SCAN": {"on_each_member's_sign": {"agree": 3, "disagree": 0, "too_close_to_tell": 2}, "on_each_pair's_order": {"agree": 8, "disagree": 0, "too_close_to_tell": 2}, "mean_difference": 0.0012, "mean_absolute_difference_as_percent_of_the_mean_size": 6.0, "mean_absolute_difference_in_changes_between_members_as_percent_of_their_mean_size": 5.9}, "HSE06 against r²SCAN": {"on_each_member's_sign": {"agree": 3, "disagree": 0, "too_close_to_tell": 1}, "on_each_pair's_order": {"agree": 4, "disagree": 0, "too_close_to_tell": 2}, "mean_difference": 0.00075, "mean_absolute_difference_as_percent_of_the_mean_size": 3.2, "mean_absolute_difference_in_changes_between_members_as_percent_of_their_mean_size": 3.0}}}, {"quantity": "the lattice's mean linear strain over the dopants' density, in Å³", "methods_and_checks": ["r²SCAN in VASP 6.6.1 (our patched build): the stress of an ordered supercell, relaxed at the undoped lattice, over the host's stiffness. Against measured lattices, for 17 dopants in Si, Ge, diamond, GaAs, GaSb and two oxides, the median error in the strain over the dopants' density was 0.25 Å³, or 9%, with every sign right, which passed our check. In those oxides, Nb's in SrTiO₃ was 1% too large, and Sn's in In₂O₃ 37% too small. It has no layered host."], "members": [{"member": "0.463% of the Ge sites (2.0×10²⁰ cm⁻³)", "note": "In r²SCAN and TASK other states lie between the host's edges, so the cell's own gap is narrower. In r²SCAN and TASK the undoped host has a valley further into the gap than the edge that is followed.", "r²SCAN": -1.07}, {"member": "0.781% of the Ge sites (3.4×10²⁰ cm⁻³)", "note": "In r²SCAN and TASK other states lie between the host's edges, so the cell's own gap is narrower. In HSE06, r²SCAN and TASK the undoped host has a valley further into the gap than the edge that is followed.", "r²SCAN": -1.07}, {"member": "1.56% of the Ge sites (6.8×10²⁰ cm⁻³)", "note": "In TASK other states lie between the host's edges, so the cell's own gap is narrower. In HSE06, r²SCAN and TASK the undoped host has a valley further into the gap than the edge that is followed.", "r²SCAN": -1.07}, {"member": "1.85% of the Ge sites (8.1×10²⁰ cm⁻³)", "note": "In TASK other states lie between the host's edges, so the cell's own gap is narrower. In HSE06, r²SCAN and TASK the undoped host has a valley further into the gap than the edge that is followed.", "r²SCAN": -1.07}, {"member": "3.12% of the Ge sites (1.4×10²¹ cm⁻³)", "note": "In HSE06, r²SCAN and TASK the undoped host has a valley further into the gap than the edge that is followed.", "r²SCAN": -1.07}]}]}